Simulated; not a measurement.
{"title": "Ru dissolved in Ta", "series": ["Guests in Ta, between the sites", "Guests in Ta, on the host's site", "Ru in elemental metals, between the sites", "Ru in elemental metals, on the host's site"], "method": "Plane-wave PAW DFT in our DFT code, in a neutral periodic cell of the ideal crystal, of fixed size, at 0 K, with no zero-point energy or spin–orbit coupling. The learned potential PET-OMat-S 1.0 proposed starting structures, and gives none of the values. r²SCAN relaxed them with quicker settings: a 2×2×2 k-mesh, a smearing of 0.2 eV, coarser grids, larger cores for a host's late metals, and plane waves that fade out around 390 eV. r²SCAN's energies are single points at those structures, on a 5×5×5 mesh (interpolated from a coarser one) with that cutoff at 450 eV and a search for lower electronic and magnetic states, and are extrapolated from a smearing of 0.1 eV to none. PBEsol, RPBE and optB86b-vdW gave single points on the coarse mesh, with spin only where r²SCAN has moments and with those structures stretched to each one's own lattice, and take r²SCAN's correction for the mesh. Tantalum has 13 valence electrons.", "definitions": "A solution energy is that of putting one guest atom in the crystal, and is positive where that costs energy. The guest comes from hexagonal close-packed Ru. A removed host atom joins the host. A relaxation volume is by how much the defect would swell a free crystal, from the cell's pressure. The strain energy is roughly what that swelling would take off the solution energy, and hasn't been taken off. A route's highest saddle includes the making of any vacancy, and so is its activation energy in equilibrium, along its easiest direction. Routes and sites that aren't listed aren't compared, and may be lower.", "known_errors": "These solution energies haven't been checked against measurements. Fast diffusers' activation energies in Ti and Zr were on average 24% off the measured ones. That misses our mark for the values. In metals, solutes' activation energies by vacancies were on average 6% off the measured ones, and their differences 74%. That misses our mark for the differences. In tests, a final mesh 1.6 times as dense moved 9 solution energies by 0.03 eV on average (0.9% of their size, and 0.06 eV at most). Cells of twice the size moved 15 solution energies by 0.05 eV on average (1.4% of their size, and 0.19 eV at most). VASP in our DFT code's place moved 9 solution energies by 0.01 eV on average (0.3% of their size, and 0.03 eV at most).", "doubts": ["Some of these results are doubtful; see the notes after them."], "host": {"name": "Ta", "structure": "body-centred cubic", "space_group": "Im-3m (229)", "r²SCAN lattice constants, Å": [3.305, 3.305, 3.305], "r²SCAN bulk modulus, GPa": 201, "supercell": "108 sites, at least 14.02 Å from their images"}, "sites": {"on the Ta site": {"solution energy, eV": {"r²SCAN": -1.27, "PBEsol": -1.05, "RPBE": -1.11, "optB86b-vdW": -1.07}, "agreement": "r²SCAN, PBEsol, RPBE and optB86b-vdW put it from -1.27 to -1.05 eV, a spread of 17% of r²SCAN's value.", "in r²SCAN": {"guest's nearest atoms' distances, Å": {"Ta": [2.8, 2.8, 2.8, 2.8, 2.8, 2.8, 2.8, 2.8, 3.33, 3.33, 3.34, 3.34, 3.34, 3.34]}, "guest's Bader charge, e": -1.45, "guest's Bader volume, Å³": 20.5, "guest's moment, μB": 0.0, "relaxation volume, Å³": -5.7, "those distances in the perfect crystal, Å": {"Ta": [2.86, 2.86, 2.86, 2.86, 2.86, 2.86, 2.86, 2.86, 3.31, 3.31, 3.31, 3.31, 3.31, 3.31]}, "guest's distance from the site, Å": 0.0, "largest move of a host atom, Å": 0.06, "strain energy of the fixed cell, eV": 0.01, "atoms around the guest (x y z from it, Å)": "Ta 1.62 -1.62 -1.62; Ta 1.62 1.62 -1.62; Ta -1.62 -1.62 1.62; Ta -1.62 1.62 -1.62; Ta 1.62 1.62 1.62; Ta -1.62 -1.62 -1.62; Ta -1.62 1.62 1.62; Ta 1.62 -1.62 1.62; Ta 0.00 -3.33 0.00; Ta 0.00 0.00 3.33; Ta 0.00 3.34 0.00; Ta -3.34 0.00 0.00; Ta 3.34 0.00 0.00; Ta 0.00 0.00 -3.34"}}, "added, as an interstitial": {"solution energy, eV": {"r²SCAN": 2.92, "PBEsol": 3.45, "RPBE": 2.99, "optB86b-vdW": 3.31}, "agreement": "r²SCAN, PBEsol, RPBE and optB86b-vdW put it from 2.92 to 3.45 eV, a spread of 18% of r²SCAN's value.", "in r²SCAN": {"form": "The guest lies off the sites, 1.37 Å from the nearest. Empty or shared sites: Ta (1.4 Å from the guest), Ta (1.5 Å from the guest). An atom of Ta lies off the sites, 2.32 Å from the guest. An atom of Ta lies off the sites, 2.33 Å from the guest.", "guest's nearest atoms' distances, Å": {"Ta": [2.32, 2.33, 2.61, 2.7, 2.72, 2.87, 2.89, 3.01]}, "guest's Bader charge, e": -1.63, "guest's Bader volume, Å³": 19.7, "guest's moment, μB": 0.0, "relaxation volume, Å³": 22.3, "atoms around the guest (x y z from it, Å)": "Ta -0.90 -1.52 1.50; Ta 1.63 1.16 -1.20; Ta -2.36 0.77 -0.80; Ta -0.53 2.51 0.84; Ta -0.53 -0.86 -2.52; Ta 1.08 0.73 2.56; Ta 1.08 -2.57 -0.75; Ta 2.74 -0.89 0.87; Ta -2.17 0.77 2.51; Ta -2.17 -2.54 -0.79; Ta -0.57 2.40 -2.42", "strain energy of the fixed cell, eV": 0.16}}}, "compared": {"lowest of these sites": {"r²SCAN": "Ta site", "PBEsol": "Ta site", "RPBE": "Ta site", "optB86b-vdW": "Ta site"}, "each route's highest saddle over the guest on its lowest site, eV": {"as an interstitial": {"r²SCAN": 4.53, "PBEsol": 4.74, "RPBE": 4.38, "optB86b-vdW": 4.61}, "by vacancies": {"r²SCAN": 4.88, "PBEsol": 4.9, "RPBE": 4.46, "optB86b-vdW": 4.75}}, "lowest of these routes": {"r²SCAN": "as an interstitial", "PBEsol": "as an interstitial", "RPBE": "as an interstitial", "optB86b-vdW": "as an interstitial"}}, "notes_on_the_results": {"doubts": ["The route as an interstitial has doubts, which its own record lists."]}, "run_times": ["r²SCAN relaxation of the perfect supercell, in our DFT code (108 atoms): 93 s on 16 vCPUs (AMD EPYC).", "r²SCAN single points at the full cutoff, on the fine mesh with a search for lower electronic states, and on the coarse mesh, in our DFT code, 4 runs (108 to 109 atoms): 744 to 1,308 s each on 16 vCPUs (AMD EPYC).", "single points in PBEsol, RPBE, optB86b-vdW, in our DFT code, 3 runs (108 to 109 atoms): 172 to 566 s each on 8 vCPUs (AMD EPYC).", "relaxations of a reference crystal or molecule in each functional, in our DFT code, 4 runs (1 to 2 atoms): 5 to 13 s each on 8 vCPUs (AMD EPYC).", "a search for single sites' forms with the learned potential PET-OMat-S 1.0, which only proposes structures (108 atoms): 44 s on 4 vCPUs (AMD EPYC).", "r²SCAN relaxations of one site, in our DFT code (108 atoms): 336 s on 8 vCPUs (AMD EPYC).", "a search for forms and paths with the learned potential PET-OMat-S 1.0, which only proposes structures (109 atoms): 1,330 s on 8 vCPUs (AMD EPYC).", "a stretch of the search for the lowest path, which is many r²SCAN relaxations and elastic bands, in our DFT code, 11 runs (109 atoms): 1,114 to 4,160 s each on 16 vCPUs (AMD EPYC)."]}